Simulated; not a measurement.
{"formula": "Cs2CaPu3O12", "space_group": "P-1", "property": "effective masses", "method": {"name": "r²SCAN without spin–orbit coupling or phonons, as the bare bands' conductivity masses, averaged over each edge's carriers at 300 K", "program": "The DFT code and BoltzTraP2 26.3.1"}, "notes": ["A carrier's mass is the harmonic mean over directions.", "The distance to the next band is the least at one k-point, among the states within 0.1 eV of the edge.", "A density-of-states mass is that of one band with both spins which would hold as many carriers.", "The moments are held in their order, which a real crystal may have lost at 300 K. Another order, even of nearly the same energy, can halve or double a heavy mass.", "Values are capped at 50 mₑ. A heavier mass is only rough, and the interpolation's noise can make it far too light.", "In reality an actinide's 5f bands are much changed by spin–orbit coupling and by correlation, which are left out, so the figures for any edge that is made of them are only a rough guide.", "Coordinates of k are in the reciprocal axes of the conventional cell.", "The remaining notes are on the crystal's structure and ground state.", "A partly filled 5f shell has several states in r²SCAN, and a calculation can end in one that is up to 0.1 eV per atom above the lowest, with another gap and another ranking of the magnetic orders. An order of the 5f electrons can distort a crystal far more here than it really does: in our tests it strained a cubic one by 3.5%.", "r²SCAN puts the filled 5f levels of plutonium too high and the empty ones too low, so the real gap may be much wider than r²SCAN's, as it was by 1.5 to 2 eV in our tests of three dioxides.", "With spin–orbit coupling a gap in r²SCAN is usually too narrow, so it needn't be nearer the real one than the gap without.", "r²SCAN can choose the wrong magnetic order, or give one to a crystal that really has none."], "caution": "Some of these results are doubtful; see the notes after them.", "values": {"electron_mass_mₑ": 5.8, "electron_masses_by_direction_mₑ": {"at 22° from the normal to the bc plane": 2.6, "at 6° from [01−1]": 8.4, "along [111]": "over 50"}, "electron_density_of_states_mass_mₑ": 4.9, "effective_density_of_conduction_states_at_300_K_per_cm3": 2.7e+20, "conduction_bottom_at": "zone-boundary point k = (0.5, 0.5, 0.5)", "distance_to_the_next_conduction_band_of_its_spin_eV": 0.17, "distance_to_the_conduction_bottom_of_the_other_spin_eV": 0.07, "hole_mass_mₑ": 14, "hole_masses_by_direction_mₑ": {"at 22° from the normal to the ac plane": 6.1, "at 2° from [10−1]": 20, "along [111]": "over 50"}, "hole_density_of_states_mass_mₑ": 6.8, "effective_density_of_valence_states_at_300_K_per_cm3": 4.4e+20, "valence_top_at": "zone-boundary point k = (0.5, 0, 0.5)", "distance_to_the_next_valence_band_of_its_spin_eV": 0.6, "distance_to_the_valence_top_of_the_other_spin_eV": 0.74}, "structure": {"cell": {"a": 7.625, "b": 7.647, "c": 7.674, "alpha": 62.49, "beta": 63.49, "gamma": 62.93}, "sites": [["Cs", "2i", 0.393, 0.37, 0.3789], ["Ca", "1a", 0, 0, 0], ["Pu", "1b", 0, 0, 0.5], ["Pu", "1c", 0, 0.5, 0], ["Pu", "1d", 0.5, 0, 0], ["O", "2i", 0.0685, 0.708, 0.6621], ["O", "2i", 0.0715, 0.6485, 0.0763], ["O", "2i", 0.0915, 0.0541, 0.6515], ["O", "2i", 0.3051, 0.3169, 0.9261], ["O", "2i", 0.3181, 0.9289, 0.2901], ["O", "2i", 0.3516, 0.9274, 0.921]], "relaxed_in": "r²SCAN", "starting_structure": "a calculated one from the Alexandria database"}, "ground_state": {"method": "r²SCAN", "program": "dft", "energy_above_hull_meV_per_atom": 22, "magnetic_order": "ferrimagnetic"}, "notes_on_the_results": {"notes": ["Electrons, whose edge lies at the zone-boundary point k = (0.5, 0.5, 0.5): 2.59 mₑ at 22° from the normal to the bc plane, 8.40 at 6° from [01−1] and 120 along [111], with a harmonic mean of 5.84. Their density-of-states mass, that of one band with both spins which would hold as many carriers as all their valleys do, is 4.85 mₑ. At the edge's own wavevector, the next band of its spin lies 0.24 eV higher. Among the states within 0.1 eV of the edge, that vertical distance falls to about 0.17 eV. The other spin's edge lies about 0.07 eV higher.", "Holes, whose edge lies at the zone-boundary point k = (0.5, 0, 0.5): 6.12 mₑ at 22° from the normal to the ac plane, 20.1 at 2° from [10−1] and 210 along [111], with a harmonic mean of 13.8. Their density-of-states mass, that of one band with both spins which would hold as many carriers as all their valleys do, is 6.77 mₑ. At the edge's own wavevector, the next band of its spin lies 0.76 eV lower. Among the states within 0.1 eV of the edge, that vertical distance falls to about 0.60 eV. The other spin's edge lies about 0.74 eV lower.", "HSE06 puts the valence top at zone-boundary point k = (0, 0.5, 0.5), so the holes' masses may differ from these.", "The gap of these bands, 0.85 eV, is well under HSE06's, 2.47, so their edges may be other states than the real ones, or have other shapes.", "The remaining notes are on the crystal's structure and ground state.", "The crystal's relaxation began in space group R-3m with 18 atoms in the primitive cell, and didn't keep that symmetry.", "The ground state's moments on plutonium are the spins alone, without the orbital moments that spin–orbit coupling brings. The real moments on plutonium, and their order, may be quite different, or they may vanish.", "Against the structure on which the magnetic orders were first compared, the lowest one's relaxation strains the crystal by up to 1.5% and shifts atoms by up to 0.20 Å."], "on_the_method": {"known_error": "We have no test on magnets or on bands as narrow as its electrons' and holes', whose masses depend strongly on the functional, and whose real carriers often hop as small polarons."}}, "run_times": {"this_property": ["r²SCAN single point with band energies, 4 runs (18 atoms, 5×5×5 k-mesh, spin-polarised): from 72 s (bands at 92 k-points) to 4.0 min (bands at 320 k-points) on 16 vCPUs, summing to 10 min.", "BoltzTraP2, band interpolation and Boltzmann transport (18 atoms, 9 bands, 356 irreducible k-points): 6 s on 4 vCPUs (AMD EPYC).", "Together these used 2.8 vCPU-hours."]}}